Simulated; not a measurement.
{"formula": "Eu(BH4)3", "space_group": "Fm-3c", "property": "altermagnetism and spin splitting", "method": {"name": "r²SCAN", "program": "dft", "known_error": "Its classing of a given order agreed with a second analysis for all 137 antiferromagnets in our tests, and r²SCAN overstated the largest splitting by 40% in the one metal that we set against photoemission (Yang et al., arXiv:2405.12575)."}, "notes": ["These values belong to the calculated collinear order, which may well not be the real one, and another order would have others.", "In the calculated order, spins are opposed in all of the Eu–Eu pairs at 5.61 Å and in none at 7.94 Å. The real crystal's pattern can be another.", "The remaining notes are on the crystal's structure and ground state.", "r²SCAN puts Eu's filled 4f levels too high, which narrows the gap of a compound of divalent Eu or closes it, and its volume can be 5% too small. It also binds trivalent Eu too weakly, by about 0.6 eV for each Eu atom beyond its usual error, in our test against measurement.", "Beside the open 4f shell of trivalent Ce, Eu or Yb, the gap in r²SCAN usually opens at the 4f levels, and was 4 to 8 times too narrow in our tests on five oxides.", "r²SCAN can choose the wrong magnetic order, or give one to a crystal that really has none."], "caution": "The crystal's structure or ground state is in some doubt; see the notes after the results.", "values": {"is_altermagnet": true, "largest_spin_moment_within_a_sphere_μB": 6.03, "wave_type": "g", "mean_splitting_in_the_top_1_eV_of_filled_states_eV": 0.017, "mean_splitting_in_the_bottom_1_eV_of_empty_states_eV": 0.002, "largest_splitting_in_those_filled_states_eV": 0.106, "is_clearly_below_other_sorts_of_order": false, "best_other_order_less_best_altermagnet_meV_per_magnetic_atom": null}, "structure": {"cell": {"a": 11.223}, "sites": [["Eu", "8b", 0, 0, 0], ["B", "24c", 0.25, 0, 0], ["H", "96i", 0, 0.0909, 0.1895]], "relaxed_in": "r²SCAN", "starting_structure": "a guess, made by putting other elements into another crystal's structure, and relaxing or resizing it with learned potentials"}, "ground_state": {"method": "r²SCAN", "program": "dft", "energy_above_hull_meV_per_atom": 77, "magnetic_order": "antiferromagnetic"}, "notes_on_the_results": {"notes": ["It is an altermagnet, of g-wave type. No translation or inversion takes one spin's atoms to the other's, but a twofold rotation does. So the two spins' bands are split, with a sign that changes across four surfaces through Γ. Of the orders that were searched, the best that isn't an altermagnet came out no higher than it. That compares the best order of each sort on the structure and k-points of the search's rougher runs, and so leaves out what each gains by relaxing. An order that alternates from cell to cell is no altermagnet. For each of the 3 distinct ways to double the cell, the one that is most like this order was also run, with no atom moved from this order's own relaxed structure. The lowest of those, which alternates across the (100) planes, lies 1.5 meV per Eu higher.", "The splittings leave out spin–orbit coupling, and are between each band and the same band of the other spin at its k-point. A mean splitting is over a mesh of 251 k-points that is skewed to keep off the planes where symmetry allows no splitting. The largest splitting found in the top 1 eV of the filled states is 0.11 eV, between −0.77 and −0.66 eV from the valence top, at a point near k = (0.96, 0.38, 0.01). Bands are paired in order of energy, which understates a splitting where they cross. Here k is in the reciprocal axes of the conventional cell.", "The remaining notes are on the crystal's structure and ground state.", "Its Eu has a moment of about 6 μB, which marks it as trivalent, or nearly so. The real trivalent ion has no moment in its ground state, since its orbital moment, which is left out here, cancels its spin. r²SCAN also puts its one empty majority-spin 4f level at or just above the Fermi level, which closes any real gap or makes it far too narrow.", "A distortion to a lower symmetry strains the crystal by up to 1.0% and shifts atoms by up to 0.06 Å, which is averaged out in the structure that is given."]}, "run_times": {"this_property": ["r²SCAN single point with band energies (32 atoms, 5×5×5 k-mesh, bands at 125 k-points, spin-polarised): 44 s on 16 vCPUs (Intel Xeon).", "r²SCAN single point, 4 runs (spin-polarised): from 12 s (32 atoms, 4×4×4 k-mesh) to 33 s (64 atoms, 32 k-points) on 16 vCPUs (Intel Xeon), summing to 92 s.", "Together these used 36 vCPU-minutes."]}}